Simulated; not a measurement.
{"formula": "La2Co4InGe3", "space_group": "P-4m2", "property": "magnetic ordering temperature, exchange couplings and magnons", "method": {"name": "r²SCAN linear response, with a classical Monte Carlo", "program": "The DFT code and UppASD 6.0.2"}, "notes": ["The spins are turned slightly, with all the electrons free to relax, and the energy is mapped on E = −Σ J e·e over pairs of unit vectors, so a positive J favours parallel spins.", "The response is on a k-mesh of 486 points, with 112 empty bands and a smearing of 0.1 eV.", "The model leaves out anisotropy, which can hold a collinear order against a small gain.", "The Curie–Weiss temperature is much rougher than an ordering temperature, and can have the wrong sign where couplings compete.", "A coupling's neighbours are the number of such pairs that an atom of its first site has, on average.", "An element's sites are numbered as they come in the structure.", "The remaining notes are on the crystal's structure and ground state.", "r²SCAN puts the magnetic metals Cr, Fe and Co too low in energy beside many of their compounds, so one that has been made can seem unstable, most of all where that element is among its competing phases.", "r²SCAN can give a metal moments that are too large, or that the real one lacks, and can choose the wrong order."], "values": {"curie_temperature_K": null, "mean_field_temperature_K": null, "curie_weiss_temperature_K": -434, "model_keeps_the_order": false, "magnon_bandwidth_meV": null, "mean_spins_with_what_they_induce_μB": {"Co1": 1.25, "Co2": 1.27, "Co3": 1.57}, "chief_couplings": [{"pair": "Co1–Co2", "distance_Å": 2.97, "neighbours": 4, "spins": "opposed", "J_meV": -50.5}, {"pair": "Co1–Co1", "distance_Å": 4.19, "neighbours": 4, "spins": "parallel", "J_meV": -13.1}, {"pair": "Co2–Co2", "distance_Å": 4.19, "neighbours": 4, "spins": "parallel", "J_meV": -12.6}, {"pair": "Co3–Co3", "distance_Å": 4.19, "neighbours": 4, "spins": "parallel", "J_meV": {"from": 9.1, "to": 19.4}}, {"pair": "Co3–Co3", "distance_Å": 4.24, "neighbours": 4, "spins": "opposed", "J_meV": -8.6}, {"pair": "Co3–Co3", "distance_Å": 5.93, "neighbours": 4, "spins": "parallel", "J_meV": -4.7}, {"pair": "Co3–Co3", "distance_Å": 8.39, "neighbours": 1, "spins": "parallel", "J_meV": -5.5}, {"pair": "Co3–Co3", "distance_Å": 8.39, "neighbours": 1, "spins": "parallel", "J_meV": -2.7}, {"pair": "Co3–Co3", "distance_Å": 8.39, "neighbours": 2, "spins": "parallel", "J_meV": 0.4}, {"pair": "Co2–Co3", "distance_Å": 7.31, "neighbours": 4, "spins": "half opposed", "J_meV": 1.1}]}, "structure": {"cell": {"a": 4.195, "c": 10.456}, "sites": [["La", "2g", 0, 0.5, 0.2342], ["Co", "1a", 0, 0, 0], ["Co", "1b", 0.5, 0.5, 0], ["Co", "2g", 0, 0.5, 0.6446], ["In", "1c", 0.5, 0.5, 0.5], ["Ge", "1d", 0, 0, 0.5], ["Ge", "2g", 0, 0.5, 0.8815]], "relaxed_in": "r²SCAN", "starting_structure": "a guess, made by putting other elements into a known structure and scaling its cell"}, "ground_state": {"method": "r²SCAN", "program": "dft", "energy_above_hull_meV_per_atom": 137, "magnetic_order": "ferrimagnetic"}, "notes_on_the_results": {"notes": ["In this calculation it is a metal.", "All of one atom's couplings add up to: Co1 +159, Co2 +158, Co3 +65.9 meV. In such a sum each counts as positive where it favours this order. The model fades them out between 7 and 14 Å, and each sum is of the faded ones, though the chief couplings are given whole. In the model, parallel spins lie 125 meV per spin above this order, with the structure held.", "Cooled in UppASD, the model ends in another collinear order, 2.6 meV per spin below this order. That gain is 4.6% of the cooled state's energy. In that state the Co2–Co3 pairs at 7.31 Å that are parallel in this order have a mean cosine of −1.00, and the Co3–Co3 pairs at 8.00 Å that are opposed in this order have a mean cosine of +1.00.", "In a classical Monte Carlo (UppASD) the cooled state orders at 216 K, against 602 K in mean field. Since that state isn't the collinear order that was calculated, neither of its temperatures is given as a value.", "The remaining notes are on the crystal's structure and ground state.", "Its opposed Co moments are equal, as in an antiferromagnet, and it counts as ferrimagnetic only because no symmetry relates their sites."]}, "run_times": {"this_property": ["r²SCAN single point (10 atoms, 80 k-points, spin-polarised, light settings): 45 s on 4 vCPUs (Intel Xeon).", "r²SCAN single point with exchange couplings (10 atoms, 486 k-points, spin-polarised): 52 min on 16 vCPUs (Intel Xeon).", "UppASD, classical Heisenberg Monte Carlo temperature scan with the model's ground state (4 spins and 488 couplings per cell, supercells of some thousands of spins): 1.7 min on 16 vCPUs (AMD EPYC).", "Together these used 15 vCPU-hours."]}}